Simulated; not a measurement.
{"material": "amorphous SiZnO₃ on GaN", "family": "amorphous insulators on GaN and silicon carbide", "design": {"channel": "GaN", "host": "Zn", "guest": "Si", "share": 0.5, "nitrogen": 0}, "what": "one periodic stack of amorphous SiZnO₃ and GaN(0001), with two interfaces", "formula": "Ga120Zn26H18N120O87Si26", "method": "Quenched from the melt with the learned potential PET-MAD, and partly relaxed in r²SCAN with the channel's inner planes held. The barriers use this stack's line-up, HSE06 edges for the channel, and dielectric-dependent PBE0 edges for the vibrating glass. The channel is two mirrored halves, whose backs are capped with hydrogen and face each other across a gap.", "check_against_measurements": {"summary": "Barriers for holes were compared with 18 photoemission values from three groups, mostly of simple oxides on GaN. A change of insulator within one group's values was 0.63 eV off, against 1.03 eV for predicting no change, but among the metal oxides alone it was hardly better than predicting no change. Barriers for electrons failed the same check (1.6 eV off, no better than no change), and oxynitrides, the interface's own dipole and the other properties are unchecked.", "properties": {"barrier for holes": {"bar": "missed, with an error in a change of 0.63 eV, where 0.5 was allowed and predicting no change gives 1.03", "least_change_taken_as_resolved": "0.65 eV"}}, "failed": {"barrier for electrons": "an error in a change of 1.63 eV, against a bar of 0.50 and 1.60 for predicting no change"}}, "known_limit": "Against 12 measured cases on GaN and SiC, ten of this method's conduction edges were within about 0.8 eV, as often high as low. MgO's was about 3 eV too low, and that of an oxide of Al and Ti 1.5 eV too high. So a change in the barrier for electrons between insulators was no better than predicting none.", "caveats": ["By our own rule, a cell is partly crystallised if its cations' strongest Bragg peak is over half a perfect crystal's. Glassy ones have 0.15 to 0.4 of it, and some lie between.", "The hybrid's gaps of these glasses can miss those of real films by about 2 eV either way. Silica's is 9.9 eV against a measured 8.9 (Afanas'ev and Stesmans, 2000), and MgO's barriers on GaN are 2.3 eV for holes and 0.1 for electrons, against a measured 1.2 and 2.8 (Supardan and colleagues, 2019)."], "against_photoemission": "This very pair wasn't compared. In the check's SiO₂ on GaN, the barrier for holes is within 0.1 eV of the median of 2 series of measurements (whose values span 1.2 eV). In the check's ZnO on GaN, the barrier for holes is 0.71 eV below one group's measured value. This design may miss by another amount.", "quench_ps": 13.8, "partly_crystallised": false, "strongest_bragg_peak_of_the_cations": 0.198, "barriers_ev": {"electrons": 1.434, "holes": 1.816}, "r2scan_gap_at_one_k_point_ev": 0.9, "largest_force_left_ev_angstrom": 0.096, "structure_from_learned_potential": {"lattice_angstrom": [[9.567, 5.524, 0.0], [-9.567, 5.524, 0.0], [0.0, 0.0, 48.007]], "sites_fractional": [["Ga", 0.994, 0.4984, 0.5865], ["Ga", 0.1657, 0.8304, 0.5843], ["Ga", 0.9989, 0.9975, 0.5852], ["Ga", 0.165, 0.3318, 0.5844], ["Ga", 0.3314, 0.6643, 0.5844], ["Ga", 0.3366, 0.1649, 0.5837], ["Ga", 0.498, 0.4979, 0.5813], ["Ga", 0.6614, 0.8273, 0.5812], ["Ga", 0.4996, 0.0008, 0.5823], ["Ga", 0.6671, 0.3333, 0.5818], ["Ga", 0.8327, 0.6692, 0.5854], ["Ga", 0.8294, 0.1638, 0.5841], ["N", 0.1641, 0.6616, 0.5722], ["N", 0.3313, 0.9982, 0.5703], ["N", 0.168, 0.1648, 0.5721], ["N", 0.3294, 0.4991, 0.5702], ["N", 0.4953, 0.8317, 0.5706], ["N", 0.4982, 0.3316, 0.5699], ["N", 0.666, 0.6631, 0.5694], ["N", 0.8312, 0.9964, 0.5713], ["N", 0.6666, 0.1663, 0.5695], ["N", 0.8329, 0.5024, 0.5713], ["N", 0.0001, 0.8322, 0.571], ["N", 0.9983, 0.3332, 0.5717], ["Ga", 0.166, 0.6655, 0.5309], ["Ga", 0.3326, 0.9997, 0.53], ["Ga", 0.1668, 0.1663, 0.5308], ["Ga", 0.3321, 0.4999, 0.5299], ["Ga", 0.4988, 0.8329, 0.5298], ["Ga", 0.4995, 0.3328, 0.5296], ["Ga", 0.6676, 0.666, 0.5295], ["Ga", 0.8339, 0.0001, 0.5304], ["Ga", 0.6672, 0.1667, 0.5295], ["Ga", 0.8342, 0.5012, 0.5306], ["Ga", 0.9998, 0.8331, 0.5306], ["Ga", 0.9999, 0.334, 0.5309], ["N", 0.0, 0.5, 0.517], ["N", 0.1667, 0.8333, 0.517], ["N", 0.0, 0.0, 0.517], ["N", 0.1667, 0.3333, 0.517], ["N", 0.3333, 0.6667, 0.517], ["N", 0.3333, 0.1667, 0.517], ["N", 0.5, 0.5, 0.517], ["N", 0.6667, 0.8333, 0.517], ["N", 0.5, 0.0, 0.517], ["N", 0.6667, 0.3333, 0.517], ["N", 0.8333, 0.6667, 0.517], ["N", 0.8333, 0.1667, 0.517], ["Ga", 0.0, 0.5, 0.4763], ["Ga", 0.1667, 0.8333, 0.4763], ["Ga", 0.0, 0.0, 0.4763], ["Ga", 0.1667, 0.3333, 0.4763], ["Ga", 0.3333, 0.6667, 0.4763], ["Ga", 0.3333, 0.1667, 0.4763], ["Ga", 0.5, 0.5, 0.4763], ["Ga", 0.6667, 0.8333, 0.4763], ["Ga", 0.5, 0.0, 0.4763], ["Ga", 0.6667, 0.3333, 0.4763], ["Ga", 0.8333, 0.6667, 0.4763], ["Ga", 0.8333, 0.1667, 0.4763], ["N", 0.1667, 0.6667, 0.4629], ["N", 0.3333, 1.0, 0.4629], ["N", 0.1667, 0.1667, 0.4629], ["N", 0.3333, 0.5, 0.4629], ["N", 0.5, 0.8333, 0.4629], ["N", 0.5, 0.3333, 0.4629], ["N", 0.6667, 0.6667, 0.4629], ["N", 0.8333, 1.0, 0.4629], ["N", 0.6667, 0.1667, 0.4629], ["N", 0.8333, 0.5, 0.4629], ["N", 0.0, 0.8333, 0.4629], ["N", 1.0, 0.3333, 0.4629], ["Ga", 0.1667, 0.6667, 0.4222], ["Ga", 0.3333, 1.0, 0.4222], ["Ga", 0.1667, 0.1667, 0.4222], ["Ga", 0.3333, 0.5, 0.4222], ["Ga", 0.5, 0.8333, 0.4222], ["Ga", 0.5, 0.3333, 0.4222], ["Ga", 0.6667, 0.6667, 0.4222], ["Ga", 0.8333, 1.0, 0.4222], ["Ga", 0.6667, 0.1667, 0.4222], ["Ga", 0.8333, 0.5, 0.4222], ["Ga", 0.0, 0.8333, 0.4222], ["Ga", 1.0, 0.3333, 0.4222], ["N", 0.0, 0.5, 0.4088], ["N", 0.1667, 0.8333, 0.4088], ["N", 0.0, 0.0, 0.4088], ["N", 0.1667, 0.3333, 0.4088], ["N", 0.3333, 0.6667, 0.4088], ["N", 0.3333, 0.1667, 0.4088], ["N", 0.5, 0.5, 0.4088], ["N", 0.6667, 0.8333, 0.4088], ["N", 0.5, 0.0, 0.4088], ["N", 0.6667, 0.3333, 0.4088], ["N", 0.8333, 0.6667, 0.4088], ["N", 0.8333, 0.1667, 0.4088], ["Ga", 0.0, 0.5, 0.3681], ["Ga", 0.1667, 0.8333, 0.3681], ["Ga", 0.0, 0.0, 0.3681], ["Ga", 0.1667, 0.3333, 0.3681], ["Ga", 0.3333, 0.6667, 0.3681], ["Ga", 0.3333, 0.1667, 0.3681], ["Ga", 0.5, 0.5, 0.3681], ["Ga", 0.6667, 0.8333, 0.3681], ["Ga", 0.5, 0.0, 0.3681], ["Ga", 0.6667, 0.3333, 0.3681], ["Ga", 0.8333, 0.6667, 0.3681], ["Ga", 0.8333, 0.1667, 0.3681], ["N", 0.1667, 0.6667, 0.3547], ["N", 0.3333, 1.0, 0.3547], ["N", 0.1667, 0.1667, 0.3547], ["N", 0.3333, 0.5, 0.3547], ["N", 0.5, 0.8333, 0.3547], ["N", 0.5, 0.3333, 0.3547], ["N", 0.6667, 0.6667, 0.3547], ["N", 0.8333, 1.0, 0.3547], ["N", 0.6667, 0.1667, 0.3547], ["N", 0.8333, 0.5, 0.3547], ["N", 0.0, 0.8333, 0.3547], ["N", 1.0, 0.3333, 0.3547], ["H", 0.3333, 1.0, 0.3335], ["H", 0.1667, 0.1667, 0.3335], ["H", 0.3333, 0.5, 0.3335], ["H", 0.5, 0.8333, 0.3335], ["H", 0.6667, 0.6667, 0.3335], ["H", 0.6667, 0.1667, 0.3335], ["H", 0.8333, 0.5, 0.3335], ["H", 0.0, 0.8333, 0.3335], ["H", 1.0, 0.3333, 0.3335], ["Ga", 0.0045, 0.4956, 0.0004], ["Ga", 0.166, 0.8314, 0.0], ["Ga", 0.9995, 0.9958, 0.0011], ["Ga", 0.1678, 0.3304, 0.0008], ["Ga", 0.335, 0.6636, 0.0029], ["Ga", 0.336, 0.1671, 0.998], ["Ga", 0.4995, 0.4972, 0.9999], ["Ga", 0.6693, 0.8315, 0.0005], ["Ga", 0.5017, 0.9917, 0.9955], ["Ga", 0.6728, 0.3363, 0.9974], ["Ga", 0.836, 0.662, 0.0014], ["Ga", 0.8349, 0.1625, 0.9997], ["N", 0.1691, 0.6681, 0.0139], ["N", 0.3369, 0.9988, 0.0105], ["N", 0.1674, 0.1621, 0.0133], ["N", 0.3336, 0.4965, 0.0145], ["N", 0.5034, 0.8325, 0.0142], ["N", 0.5043, 0.3319, 0.0127], ["N", 0.6684, 0.6631, 0.0126], ["N", 0.8334, 0.9955, 0.0141], ["N", 0.6644, 0.1635, 0.0106], ["N", 0.8382, 0.4978, 0.0137], ["N", 0.0007, 0.8288, 0.0145], ["N", 0.0009, 0.328, 0.0143], ["Ga", 0.1665, 0.6669, 0.0543], ["Ga", 0.3347, 0.0003, 0.0526], ["Ga", 0.1672, 0.1661, 0.0538], ["Ga", 0.3333, 0.4992, 0.0546], ["Ga", 0.501, 0.8346, 0.0541], ["Ga", 0.501, 0.3329, 0.0533], ["Ga", 0.6666, 0.6662, 0.0538], ["Ga", 0.8334, 0.9997, 0.0542], ["Ga", 0.6657, 0.1661, 0.0524], ["Ga", 0.8337, 0.499, 0.054], ["Ga", 0.0003, 0.8327, 0.0545], ["Ga", 0.0001, 0.3325, 0.0542], ["N", 0.0, 0.5, 0.0674], ["N", 0.1667, 0.8333, 0.0674], ["N", 0.0, 0.0, 0.0674], ["N", 0.1667, 0.3333, 0.0674], ["N", 0.3333, 0.6667, 0.0674], ["N", 0.3333, 0.1667, 0.0674], ["N", 0.5, 0.5, 0.0674], ["N", 0.6667, 0.8333, 0.0674], ["N", 0.5, 0.0, 0.0674], ["N", 0.6667, 0.3333, 0.0674], ["N", 0.8333, 0.6667, 0.0674], ["N", 0.8333, 0.1667, 0.0674], ["Ga", 0.0, 0.5, 0.1082], ["Ga", 0.1667, 0.8333, 0.1082], ["Ga", 0.0, 0.0, 0.1082], ["Ga", 0.1667, 0.3333, 0.1082], ["Ga", 0.3333, 0.6667, 0.1082], ["Ga", 0.3333, 0.1667, 0.1082], ["Ga", 0.5, 0.5, 0.1082], ["Ga", 0.6667, 0.8333, 0.1082], ["Ga", 0.5, 0.0, 0.1082], ["Ga", 0.6667, 0.3333, 0.1082], ["Ga", 0.8333, 0.6667, 0.1082], ["Ga", 0.8333, 0.1667, 0.1082], ["N", 0.1667, 0.6667, 0.1215], ["N", 0.3333, 1.0, 0.1215], ["N", 0.1667, 0.1667, 0.1215], ["N", 0.3333, 0.5, 0.1215], ["N", 0.5, 0.8333, 0.1215], ["N", 0.5, 0.3333, 0.1215], ["N", 0.6667, 0.6667, 0.1215], ["N", 0.8333, 1.0, 0.1215], ["N", 0.6667, 0.1667, 0.1215], ["N", 0.8333, 0.5, 0.1215], ["N", 0.0, 0.8333, 0.1215], ["N", 1.0, 0.3333, 0.1215], ["Ga", 0.1667, 0.6667, 0.1623], ["Ga", 0.3333, 1.0, 0.1623], ["Ga", 0.1667, 0.1667, 0.1623], ["Ga", 0.3333, 0.5, 0.1623], ["Ga", 0.5, 0.8333, 0.1623], ["Ga", 0.5, 0.3333, 0.1623], ["Ga", 0.6667, 0.6667, 0.1623], ["Ga", 0.8333, 1.0, 0.1623], ["Ga", 0.6667, 0.1667, 0.1623], ["Ga", 0.8333, 0.5, 0.1623], ["Ga", 0.0, 0.8333, 0.1623], ["Ga", 1.0, 0.3333, 0.1623], ["N", 0.0, 0.5, 0.1756], ["N", 0.1667, 0.8333, 0.1756], ["N", 0.0, 0.0, 0.1756], ["N", 0.1667, 0.3333, 0.1756], ["N", 0.3333, 0.6667, 0.1756], ["N", 0.3333, 0.1667, 0.1756], ["N", 0.5, 0.5, 0.1756], ["N", 0.6667, 0.8333, 0.1756], ["N", 0.5, 0.0, 0.1756], ["N", 0.6667, 0.3333, 0.1756], ["N", 0.8333, 0.6667, 0.1756], ["N", 0.8333, 0.1667, 0.1756], ["Ga", 0.0, 0.5, 0.2164], ["Ga", 0.1667, 0.8333, 0.2164], ["Ga", 0.0, 0.0, 0.2164], ["Ga", 0.1667, 0.3333, 0.2164], ["Ga", 0.3333, 0.6667, 0.2164], ["Ga", 0.3333, 0.1667, 0.2164], ["Ga", 0.5, 0.5, 0.2164], ["Ga", 0.6667, 0.8333, 0.2164], ["Ga", 0.5, 0.0, 0.2164], ["Ga", 0.6667, 0.3333, 0.2164], ["Ga", 0.8333, 0.6667, 0.2164], ["Ga", 0.8333, 0.1667, 0.2164], ["N", 0.1667, 0.6667, 0.2297], ["N", 0.3333, 1.0, 0.2297], ["N", 0.1667, 0.1667, 0.2297], ["N", 0.3333, 0.5, 0.2297], ["N", 0.5, 0.8333, 0.2297], ["N", 0.5, 0.3333, 0.2297], ["N", 0.6667, 0.6667, 0.2297], ["N", 0.8333, 1.0, 0.2297], ["N", 0.6667, 0.1667, 0.2297], ["N", 0.8333, 0.5, 0.2297], ["N", 0.0, 0.8333, 0.2297], ["N", 1.0, 0.3333, 0.2297], ["H", 0.3333, 1.0, 0.251], ["H", 0.1667, 0.1667, 0.251], ["H", 0.3333, 0.5, 0.251], ["H", 0.5, 0.8333, 0.251], ["H", 0.6667, 0.6667, 0.251], ["H", 0.6667, 0.1667, 0.251], ["H", 0.8333, 0.5, 0.251], ["H", 0.0, 0.8333, 0.251], ["H", 1.0, 0.3333, 0.251], ["Zn", 0.4301, 0.0902, 0.8049], ["O", 0.066, 0.8476, 0.7135], ["O", 0.1298, 0.8122, 0.9603], ["O", 0.5108, 0.0326, 0.6201], ["Zn", 0.2431, 0.6441, 0.7133], ["Zn", 0.26, 0.7561, 0.6463], ["O", 0.1723, 0.047, 0.8879], ["O", 0.8575, 0.9303, 0.8148], ["Si", 0.4673, 0.0974, 0.739], ["O", 0.0475, 0.4923, 0.9644], ["Si", 0.9578, 0.5632, 0.8023], ["O", 0.1895, 0.3284, 0.962], ["Si", 0.9104, 0.8638, 0.8397], ["O", 0.1782, 0.1963, 0.7929], ["O", 0.1059, 0.3364, 0.7599], ["O", 0.1772, 0.6106, 0.9089], ["O", 0.6665, 0.4805, 0.6711], ["O", 0.1879, 0.4568, 0.6969], ["O", 0.1595, 0.3239, 0.623], ["O", 0.9161, 0.5401, 0.9217], ["Si", 0.3753, 0.5755, 0.8223], ["Zn", 0.0163, 0.3172, 0.9468], ["Si", 0.9581, 0.3234, 0.7682], ["Si", 0.497, 0.8003, 0.9497], ["Zn", 0.6942, 0.0719, 0.6498], ["O", 0.5283, 0.5228, 0.714], ["O", 0.5294, 0.6315, 0.6652], ["O", 0.9761, 0.0856, 0.9132], ["O", 0.9759, 0.9442, 0.9643], ["O", 0.6734, 0.9515, 0.7153], ["O", 0.6495, 0.826, 0.9617], ["O", 0.4957, 0.944, 0.9576], ["O", 0.3276, 0.478, 0.7942], ["O", 0.0649, 0.8923, 0.832], ["O", 0.3734, 0.1758, 0.624], ["Zn", 0.3008, 0.3891, 0.7107], ["O", 0.9951, 0.4665, 0.7835], ["O", 0.9753, 0.3393, 0.9087], ["Si", 0.2384, 0.3399, 0.7754], ["O", 0.7146, 0.3873, 0.9609], ["Zn", 0.7345, 0.15, 0.8198], ["O", 0.3036, 0.507, 0.8509], ["O", 0.3588, 0.6705, 0.6256], ["O", 0.9117, 0.9272, 0.8698], ["O", 0.0343, 0.005, 0.7535], ["O", 0.2288, 0.0133, 0.6736], ["Si", 0.4326, 0.8468, 0.8358], ["O", 0.6271, 0.7803, 0.6187], ["O", 0.8921, 0.3282, 0.7379], ["O", 0.9131, 0.9598, 0.7041], ["O", 0.857, 0.6668, 0.9605], ["Zn", 0.6169, 0.8332, 0.8877], ["O", 0.4504, 0.8017, 0.8661], ["O", 0.5793, 0.1634, 0.664], ["O", 0.8624, 0.1575, 0.963], ["O", 0.5805, 0.4454, 0.8413], ["O", 0.862, 0.16, 0.6839], ["Zn", 0.8729, 0.1601, 0.8889], ["O", 0.9915, 0.51, 0.8702], ["O", 0.8311, 0.1682, 0.6219], ["Zn", 0.9961, 0.3302, 0.6345], ["O", 0.1809, 0.8322, 0.622], ["Si", 0.7983, 0.9978, 0.693], ["O", 0.5637, 0.2416, 0.7223], ["O", 0.8871, 0.6355, 0.7842], ["O", 0.7339, 0.922, 0.6633], ["Zn", 0.8126, 0.8378, 0.6385], ["O", 0.0991, 0.6872, 0.8152], ["Zn", 0.532, 0.5648, 0.9173], ["Si", 0.7788, 0.5155, 0.9394], ["Si", 0.5379, 0.5013, 0.6808], ["O", 0.2441, 0.7838, 0.6848], ["Si", 0.2164, 0.9077, 0.6974], ["O", 0.4315, 0.1986, 0.8641], ["O", 0.6775, 0.5276, 0.9184], ["O", 0.3867, 0.3574, 0.6758], ["Si", 0.9922, 0.8227, 0.9494], ["Zn", 0.6752, 0.3199, 0.6896], ["O", 0.6472, 0.3221, 0.6203], ["Zn", 0.8049, 0.5059, 0.6405], ["Zn", 0.3163, 0.6206, 0.8832], ["O", 0.4827, 0.7236, 0.9193], ["O", 0.3292, 0.342, 0.7482], ["O", 0.5935, 0.2206, 0.8221], ["O", 0.8526, 0.4559, 0.8248], ["Zn", 0.9985, 0.3296, 0.6977], ["O", 0.3526, 0.3663, 0.9164], ["O", 0.3215, 0.9042, 0.8372], ["Zn", 0.9722, 0.0748, 0.7885], ["Si", 0.6327, 0.606, 0.8479], ["Si", 0.521, 0.1746, 0.6337], ["O", 0.425, 0.1635, 0.7655], ["O", 0.7133, 0.343, 0.8694], ["Zn", 0.5376, 0.6373, 0.7467], ["Si", 0.3347, 0.3379, 0.9499], ["Si", 0.5626, 0.8822, 0.7406], ["O", 0.4293, 0.7327, 0.7308], ["O", 0.8809, 0.4291, 0.6915], ["Si", 0.0173, 0.9817, 0.8979], ["O", 0.8662, 0.181, 0.7861], ["Si", 0.9642, 0.8932, 0.7285], ["Si", 0.7869, 0.612, 0.758], ["O", 0.2463, 0.9457, 0.7921], ["O", 0.7951, 0.5039, 0.7362], ["Zn", 0.1361, 0.9609, 0.6404], ["O", 0.9688, 0.4859, 0.6252], ["O", 0.7972, 0.6982, 0.8396], ["O", 0.3296, 0.9887, 0.7222], ["O", 0.7099, 0.0065, 0.9038], ["Si", 0.5753, 0.3002, 0.8505], ["O", 0.8222, 0.6732, 0.6236], ["O", 0.4659, 0.4996, 0.6193], ["O", 0.5954, 0.6505, 0.8768], ["O", 0.4681, 0.4822, 0.9622], ["O", 0.3371, 0.1999, 0.9605], ["Zn", 0.6579, 0.8407, 0.8042], ["Si", 0.4938, 0.647, 0.6333], ["O", 0.5817, 0.9558, 0.8205], ["Zn", 0.2155, 0.0696, 0.7691], ["O", 0.3665, 0.7144, 0.8139], ["Si", 0.1759, 0.8533, 0.8198], ["Zn", 0.18, 0.6663, 0.9478], ["O", 0.5353, 0.0071, 0.751], ["Si", 0.0124, 0.4985, 0.9035], ["O", 0.351, 0.6789, 0.9645], ["O", 0.8296, 0.7547, 0.7411], ["O", 0.5525, 0.649, 0.8228], ["Zn", 0.3113, 0.315, 0.6397], ["Zn", 0.3281, 0.2199, 0.892], ["Zn", 0.8042, 0.0051, 0.9382], ["Si", 0.9196, 0.4815, 0.7239], ["O", 0.977, 0.8391, 0.9166], ["O", 0.629, 0.8288, 0.7646], ["O", 0.6234, 0.5414, 0.7663], ["O", 0.0714, 0.6031, 0.7301], ["O", 0.8671, 0.244, 0.8499], ["Si", 0.8602, 0.3873, 0.8543], ["O", 0.994, 0.9808, 0.6233], ["Zn", 0.5211, 0.3647, 0.7461]]}, "structure_after_r2scan": {"lattice_angstrom": [[9.567, 5.524, 0.0], [-9.567, 5.524, 0.0], [0.0, 0.0, 48.007]], "sites_fractional": [["Ga", 0.994, 0.5, 0.5869], ["Ga", 0.1657, 0.8318, 0.5847], ["Ga", 0.9991, 0.9991, 0.5855], ["Ga", 0.1658, 0.3336, 0.585], ["Ga", 0.3315, 0.6659, 0.5849], ["Ga", 0.3368, 0.1667, 0.5841], ["Ga", 0.4985, 0.5002, 0.5819], ["Ga", 0.6611, 0.8294, 0.5815], ["Ga", 0.4996, 0.0026, 0.5828], ["Ga", 0.667, 0.3349, 0.5823], ["Ga", 0.8325, 0.6709, 0.5858], ["Ga", 0.8295, 0.1653, 0.5845], ["N", 0.1644, 0.6631, 0.5724], ["N", 0.3313, 0.9998, 0.5706], ["N", 0.1684, 0.1666, 0.5723], ["N", 0.3299, 0.501, 0.5705], ["N", 0.495, 0.8334, 0.5708], ["N", 0.4983, 0.3337, 0.5702], ["N", 0.6661, 0.6651, 0.5697], ["N", 0.8313, 0.998, 0.5715], ["N", 0.6667, 0.1679, 0.5697], ["N", 0.8327, 0.5038, 0.5715], ["N", 0.0002, 0.8334, 0.5712], ["N", 0.9987, 0.3345, 0.572], ["Ga", 0.166, 0.6656, 0.5311], ["Ga", 0.3326, 0.9998, 0.5302], ["Ga", 0.1669, 0.1664, 0.5309], ["Ga", 0.3321, 0.5001, 0.5301], ["Ga", 0.4987, 0.8331, 0.53], ["Ga", 0.4995, 0.3329, 0.5298], ["Ga", 0.6676, 0.6661, 0.5297], ["Ga", 0.8339, 0.0002, 0.5305], ["Ga", 0.6672, 0.1668, 0.5298], ["Ga", 0.8342, 0.5014, 0.5307], ["Ga", 0.9998, 0.8331, 0.5308], ["Ga", 1.0, 0.3341, 0.5311], ["N", 0.0, 0.5, 0.517], ["N", 0.1667, 0.8333, 0.517], ["N", 0.0, 0.0, 0.517], ["N", 0.1667, 0.3333, 0.517], ["N", 0.3333, 0.6667, 0.517], ["N", 0.3333, 0.1667, 0.517], ["N", 0.5, 0.5, 0.517], ["N", 0.6667, 0.8333, 0.517], ["N", 0.5, 0.0, 0.517], ["N", 0.6667, 0.3333, 0.517], ["N", 0.8333, 0.6667, 0.517], ["N", 0.8333, 0.1667, 0.517], ["Ga", 0.0, 0.5, 0.4763], ["Ga", 0.1667, 0.8333, 0.4763], ["Ga", 0.0, 0.0, 0.4763], ["Ga", 0.1667, 0.3333, 0.4763], ["Ga", 0.3333, 0.6667, 0.4763], ["Ga", 0.3333, 0.1667, 0.4763], ["Ga", 0.5, 0.5, 0.4763], ["Ga", 0.6667, 0.8333, 0.4763], ["Ga", 0.5, 0.0, 0.4763], ["Ga", 0.6667, 0.3333, 0.4763], ["Ga", 0.8333, 0.6667, 0.4763], ["Ga", 0.8333, 0.1667, 0.4763], ["N", 0.1667, 0.6667, 0.4629], ["N", 0.3333, 1.0, 0.4629], ["N", 0.1667, 0.1667, 0.4629], ["N", 0.3333, 0.5, 0.4629], ["N", 0.5, 0.8333, 0.4629], ["N", 0.5, 0.3333, 0.4629], ["N", 0.6667, 0.6667, 0.4629], ["N", 0.8333, 1.0, 0.4629], ["N", 0.6667, 0.1667, 0.4629], ["N", 0.8333, 0.5, 0.4629], ["N", 0.0, 0.8333, 0.4629], ["N", 1.0, 0.3333, 0.4629], ["Ga", 0.1667, 0.6667, 0.4222], ["Ga", 0.3333, 1.0, 0.4222], ["Ga", 0.1667, 0.1667, 0.4222], ["Ga", 0.3333, 0.5, 0.4222], ["Ga", 0.5, 0.8333, 0.4222], ["Ga", 0.5, 0.3333, 0.4222], ["Ga", 0.6667, 0.6667, 0.4222], ["Ga", 0.8333, 1.0, 0.4222], ["Ga", 0.6667, 0.1667, 0.4222], ["Ga", 0.8333, 0.5, 0.4222], ["Ga", 0.0, 0.8333, 0.4222], ["Ga", 1.0, 0.3333, 0.4222], ["N", 0.0, 0.5, 0.4088], ["N", 0.1667, 0.8333, 0.4088], ["N", 0.0, 0.0, 0.4088], ["N", 0.1667, 0.3333, 0.4088], ["N", 0.3333, 0.6667, 0.4088], ["N", 0.3333, 0.1667, 0.4088], ["N", 0.5, 0.5, 0.4088], ["N", 0.6667, 0.8333, 0.4088], ["N", 0.5, 0.0, 0.4088], ["N", 0.6667, 0.3333, 0.4088], ["N", 0.8333, 0.6667, 0.4088], ["N", 0.8333, 0.1667, 0.4088], ["Ga", 0.0, 0.5, 0.3681], ["Ga", 0.1667, 0.8333, 0.3681], ["Ga", 0.0, 0.0, 0.3681], ["Ga", 0.1667, 0.3333, 0.3681], ["Ga", 0.3333, 0.6667, 0.3681], ["Ga", 0.3333, 0.1667, 0.3681], ["Ga", 0.5, 0.5, 0.3681], ["Ga", 0.6667, 0.8333, 0.3681], ["Ga", 0.5, 0.0, 0.3681], ["Ga", 0.6667, 0.3333, 0.3681], ["Ga", 0.8333, 0.6667, 0.3681], ["Ga", 0.8333, 0.1667, 0.3681], ["N", 0.1667, 0.6667, 0.3547], ["N", 0.3333, 1.0, 0.3547], ["N", 0.1667, 0.1667, 0.3547], ["N", 0.3333, 0.5, 0.3547], ["N", 0.5, 0.8333, 0.3547], ["N", 0.5, 0.3333, 0.3547], ["N", 0.6667, 0.6667, 0.3547], ["N", 0.8333, 1.0, 0.3547], ["N", 0.6667, 0.1667, 0.3547], ["N", 0.8333, 0.5, 0.3547], ["N", 0.0, 0.8333, 0.3547], ["N", 1.0, 0.3333, 0.3547], ["H", 0.3333, 1.0, 0.3335], ["H", 0.1667, 0.1667, 0.3335], ["H", 0.3333, 0.5, 0.3335], ["H", 0.5, 0.8333, 0.3335], ["H", 0.6667, 0.6667, 0.3335], ["H", 0.6667, 0.1667, 0.3335], ["H", 0.8333, 0.5, 0.3335], ["H", 0.0, 0.8333, 0.3335], ["H", 1.0, 0.3333, 0.3335], ["Ga", 0.0046, 0.4981, 0.001], ["Ga", 0.1653, 0.8342, 0.0004], ["Ga", 0.9988, 0.9982, 0.0016], ["Ga", 0.1678, 0.3327, 0.0012], ["Ga", 0.3349, 0.666, 0.0032], ["Ga", 0.3357, 0.1702, 0.9983], ["Ga", 0.4989, 0.499, 0.0002], ["Ga", 0.6687, 0.8335, 0.0009], ["Ga", 0.5016, 0.9948, 0.9965], ["Ga", 0.6728, 0.3392, 0.998], ["Ga", 0.8355, 0.6641, 0.0018], ["Ga", 0.8352, 0.1652, 0.0002], ["N", 0.1693, 0.671, 0.0141], ["N", 0.3362, 0.0017, 0.0107], ["N", 0.1672, 0.1643, 0.0135], ["N", 0.3335, 0.4988, 0.0147], ["N", 0.5033, 0.8347, 0.0144], ["N", 0.5041, 0.3341, 0.0129], ["N", 0.6678, 0.6649, 0.0127], ["N", 0.8327, 0.9975, 0.0143], ["N", 0.6651, 0.1665, 0.011], ["N", 0.8384, 0.5005, 0.014], ["N", 0.0, 0.831, 0.0147], ["N", 0.0014, 0.3304, 0.0145], ["Ga", 0.1665, 0.6672, 0.0544], ["Ga", 0.3347, 0.0005, 0.0528], ["Ga", 0.1671, 0.1663, 0.0539], ["Ga", 0.3333, 0.4993, 0.0547], ["Ga", 0.5009, 0.8347, 0.0543], ["Ga", 0.5009, 0.3331, 0.0534], ["Ga", 0.6666, 0.6663, 0.0539], ["Ga", 0.8333, 0.9999, 0.0543], ["Ga", 0.6657, 0.1663, 0.0526], ["Ga", 0.8337, 0.4993, 0.0542], ["Ga", 0.0002, 0.8328, 0.0547], ["Ga", 0.0002, 0.3326, 0.0544], ["N", 0.0, 0.5, 0.0674], ["N", 0.1667, 0.8333, 0.0674], ["N", 0.0, 0.0, 0.0674], ["N", 0.1667, 0.3333, 0.0674], ["N", 0.3333, 0.6667, 0.0674], ["N", 0.3333, 0.1667, 0.0674], ["N", 0.5, 0.5, 0.0674], ["N", 0.6667, 0.8333, 0.0674], ["N", 0.5, 0.0, 0.0674], ["N", 0.6667, 0.3333, 0.0674], ["N", 0.8333, 0.6667, 0.0674], ["N", 0.8333, 0.1667, 0.0674], ["Ga", 0.0, 0.5, 0.1082], ["Ga", 0.1667, 0.8333, 0.1082], ["Ga", 0.0, 0.0, 0.1082], ["Ga", 0.1667, 0.3333, 0.1082], ["Ga", 0.3333, 0.6667, 0.1082], ["Ga", 0.3333, 0.1667, 0.1082], ["Ga", 0.5, 0.5, 0.1082], ["Ga", 0.6667, 0.8333, 0.1082], ["Ga", 0.5, 0.0, 0.1082], ["Ga", 0.6667, 0.3333, 0.1082], ["Ga", 0.8333, 0.6667, 0.1082], ["Ga", 0.8333, 0.1667, 0.1082], ["N", 0.1667, 0.6667, 0.1215], ["N", 0.3333, 1.0, 0.1215], ["N", 0.1667, 0.1667, 0.1215], ["N", 0.3333, 0.5, 0.1215], ["N", 0.5, 0.8333, 0.1215], ["N", 0.5, 0.3333, 0.1215], ["N", 0.6667, 0.6667, 0.1215], ["N", 0.8333, 1.0, 0.1215], ["N", 0.6667, 0.1667, 0.1215], ["N", 0.8333, 0.5, 0.1215], ["N", 0.0, 0.8333, 0.1215], ["N", 1.0, 0.3333, 0.1215], ["Ga", 0.1667, 0.6667, 0.1623], ["Ga", 0.3333, 1.0, 0.1623], ["Ga", 0.1667, 0.1667, 0.1623], ["Ga", 0.3333, 0.5, 0.1623], ["Ga", 0.5, 0.8333, 0.1623], ["Ga", 0.5, 0.3333, 0.1623], ["Ga", 0.6667, 0.6667, 0.1623], ["Ga", 0.8333, 1.0, 0.1623], ["Ga", 0.6667, 0.1667, 0.1623], ["Ga", 0.8333, 0.5, 0.1623], ["Ga", 0.0, 0.8333, 0.1623], ["Ga", 1.0, 0.3333, 0.1623], ["N", 0.0, 0.5, 0.1756], ["N", 0.1667, 0.8333, 0.1756], ["N", 0.0, 0.0, 0.1756], ["N", 0.1667, 0.3333, 0.1756], ["N", 0.3333, 0.6667, 0.1756], ["N", 0.3333, 0.1667, 0.1756], ["N", 0.5, 0.5, 0.1756], ["N", 0.6667, 0.8333, 0.1756], ["N", 0.5, 0.0, 0.1756], ["N", 0.6667, 0.3333, 0.1756], ["N", 0.8333, 0.6667, 0.1756], ["N", 0.8333, 0.1667, 0.1756], ["Ga", 0.0, 0.5, 0.2164], ["Ga", 0.1667, 0.8333, 0.2164], ["Ga", 0.0, 0.0, 0.2164], ["Ga", 0.1667, 0.3333, 0.2164], ["Ga", 0.3333, 0.6667, 0.2164], ["Ga", 0.3333, 0.1667, 0.2164], ["Ga", 0.5, 0.5, 0.2164], ["Ga", 0.6667, 0.8333, 0.2164], ["Ga", 0.5, 0.0, 0.2164], ["Ga", 0.6667, 0.3333, 0.2164], ["Ga", 0.8333, 0.6667, 0.2164], ["Ga", 0.8333, 0.1667, 0.2164], ["N", 0.1667, 0.6667, 0.2297], ["N", 0.3333, 1.0, 0.2297], ["N", 0.1667, 0.1667, 0.2297], ["N", 0.3333, 0.5, 0.2297], ["N", 0.5, 0.8333, 0.2297], ["N", 0.5, 0.3333, 0.2297], ["N", 0.6667, 0.6667, 0.2297], ["N", 0.8333, 1.0, 0.2297], ["N", 0.6667, 0.1667, 0.2297], ["N", 0.8333, 0.5, 0.2297], ["N", 0.0, 0.8333, 0.2297], ["N", 1.0, 0.3333, 0.2297], ["H", 0.3333, 1.0, 0.251], ["H", 0.1667, 0.1667, 0.251], ["H", 0.3333, 0.5, 0.251], ["H", 0.5, 0.8333, 0.251], ["H", 0.6667, 0.6667, 0.251], ["H", 0.6667, 0.1667, 0.251], ["H", 0.8333, 0.5, 0.251], ["H", 0.0, 0.8333, 0.251], ["H", 1.0, 0.3333, 0.251], ["Zn", 0.4294, 0.0983, 0.8054], ["O", 0.0671, 0.8553, 0.714], ["O", 0.1275, 0.8164, 0.9607], ["O", 0.5111, 0.0353, 0.6207], ["Zn", 0.2434, 0.6512, 0.7141], ["Zn", 0.2603, 0.7605, 0.6469], ["O", 0.1706, 0.0508, 0.8882], ["O", 0.856, 0.9403, 0.8155], ["Si", 0.4673, 0.1049, 0.7393], ["O", 0.0474, 0.4969, 0.9649], ["Si", 0.9578, 0.5723, 0.803], ["O", 0.1889, 0.3327, 0.9623], ["Si", 0.9086, 0.8722, 0.8401], ["O", 0.1781, 0.2047, 0.7935], ["O", 0.1063, 0.3459, 0.7607], ["O", 0.1753, 0.6178, 0.9095], ["O", 0.6678, 0.4866, 0.6716], ["O", 0.188, 0.4635, 0.6977], ["O", 0.1618, 0.3282, 0.6236], ["O", 0.9141, 0.545, 0.9223], ["Si", 0.3734, 0.5845, 0.8232], ["Zn", 0.0163, 0.3227, 0.9471], ["Si", 0.9584, 0.3329, 0.7689], ["Si", 0.4965, 0.8053, 0.95], ["Zn", 0.6947, 0.0762, 0.6503], ["O", 0.5312, 0.5311, 0.7144], ["O", 0.5299, 0.6371, 0.6656], ["O", 0.9762, 0.0908, 0.9138], ["O", 0.9733, 0.947, 0.9648], ["O", 0.6741, 0.9584, 0.7157], ["O", 0.6484, 0.8297, 0.9621], ["O", 0.496, 0.9487, 0.9586], ["O", 0.3262, 0.4867, 0.7952], ["O", 0.0634, 0.9011, 0.8326], ["O", 0.3745, 0.1797, 0.6245], ["Zn", 0.3031, 0.3985, 0.7116], ["O", 0.9955, 0.4759, 0.7841], ["O", 0.9754, 0.3462, 0.909], ["Si", 0.2385, 0.3491, 0.7763], ["O", 0.7136, 0.3912, 0.9615], ["Zn", 0.7337, 0.1593, 0.8204], ["O", 0.3026, 0.5162, 0.852], ["O", 0.3578, 0.6733, 0.6262], ["O", 0.9096, 0.9338, 0.8703], ["O", 0.0345, 0.0132, 0.754], ["O", 0.2295, 0.0198, 0.6738], ["Si", 0.4312, 0.8566, 0.8366], ["O", 0.6269, 0.7845, 0.6191], ["O", 0.8923, 0.3368, 0.7385], ["O", 0.9134, 0.9665, 0.7046], ["O", 0.8555, 0.6703, 0.961], ["Zn", 0.6162, 0.8412, 0.8881], ["O", 0.4495, 0.8119, 0.8669], ["O", 0.5799, 0.1676, 0.6645], ["O", 0.8632, 0.1617, 0.9635], ["O", 0.5788, 0.4541, 0.8416], ["O", 0.8623, 0.1659, 0.6843], ["Zn", 0.8734, 0.1666, 0.8893], ["O", 0.989, 0.5178, 0.8708], ["O", 0.8319, 0.1711, 0.6223], ["Zn", 0.9973, 0.3333, 0.6349], ["O", 0.1803, 0.8347, 0.6225], ["Si", 0.7985, 0.0036, 0.6934], ["O", 0.5642, 0.2494, 0.7228], ["O", 0.8875, 0.6446, 0.7847], ["O", 0.7339, 0.926, 0.6639], ["Zn", 0.8122, 0.8415, 0.6389], ["O", 0.0985, 0.6962, 0.8161], ["Zn", 0.5295, 0.5694, 0.9177], ["Si", 0.7765, 0.5192, 0.9399], ["Si", 0.5393, 0.5078, 0.6813], ["O", 0.2442, 0.7901, 0.6853], ["Si", 0.2168, 0.9146, 0.6978], ["O", 0.4292, 0.2054, 0.8638], ["O", 0.6745, 0.5317, 0.9192], ["O", 0.3878, 0.3638, 0.6767], ["Si", 0.9899, 0.8264, 0.9497], ["Zn", 0.6753, 0.3253, 0.6901], ["O", 0.6484, 0.3248, 0.6208], ["Zn", 0.8058, 0.5096, 0.641], ["Zn", 0.3157, 0.6306, 0.8839], ["O", 0.4816, 0.7295, 0.9197], ["O", 0.3309, 0.3527, 0.7492], ["O", 0.5933, 0.2299, 0.8221], ["O", 0.8518, 0.4646, 0.8253], ["Zn", 0.9982, 0.3364, 0.6982], ["O", 0.3508, 0.3703, 0.9166], ["O", 0.32, 0.9138, 0.8381], ["Zn", 0.972, 0.0834, 0.7891], ["Si", 0.6313, 0.6146, 0.8483], ["Si", 0.5217, 0.1776, 0.6341], ["O", 0.4249, 0.1707, 0.7659], ["O", 0.7106, 0.3508, 0.8697], ["Zn", 0.5403, 0.6466, 0.747], ["Si", 0.3333, 0.3414, 0.9501], ["Si", 0.5629, 0.8901, 0.741], ["O", 0.4297, 0.7402, 0.7314], ["O", 0.8809, 0.4362, 0.692], ["Si", 0.0157, 0.9863, 0.8982], ["O", 0.867, 0.191, 0.787], ["Si", 0.9653, 0.901, 0.729], ["Si", 0.7876, 0.6204, 0.7585], ["O", 0.2455, 0.9543, 0.7927], ["O", 0.7958, 0.5119, 0.7369], ["Zn", 0.1375, 0.9661, 0.6405], ["O", 0.9689, 0.4884, 0.6256], ["O", 0.7957, 0.7067, 0.8399], ["O", 0.3298, 0.996, 0.7225], ["O", 0.7102, 0.0136, 0.9044], ["Si", 0.5734, 0.3084, 0.8504], ["O", 0.823, 0.677, 0.6241], ["O", 0.4678, 0.504, 0.6199], ["O", 0.5949, 0.6584, 0.8775], ["O", 0.4667, 0.4851, 0.9625], ["O", 0.3354, 0.2033, 0.9608], ["Zn", 0.6561, 0.8496, 0.8049], ["Si", 0.4939, 0.6512, 0.6337], ["O", 0.5804, 0.9653, 0.8213], ["Zn", 0.2155, 0.078, 0.7696], ["O", 0.3641, 0.7232, 0.815], ["Si", 0.1749, 0.8624, 0.8205], ["Zn", 0.1792, 0.6715, 0.9484], ["O", 0.5353, 0.0147, 0.7513], ["Si", 0.0109, 0.5049, 0.9039], ["O", 0.3506, 0.684, 0.9649], ["O", 0.8308, 0.7632, 0.7417], ["O", 0.5504, 0.6584, 0.8236], ["Zn", 0.3137, 0.32, 0.6405], ["Zn", 0.3253, 0.2248, 0.8919], ["Zn", 0.8038, 0.0089, 0.9386], ["Si", 0.9198, 0.4895, 0.7244], ["O", 0.9746, 0.8433, 0.9169], ["O", 0.6288, 0.8373, 0.7653], ["O", 0.6243, 0.55, 0.7669], ["O", 0.0717, 0.611, 0.7306], ["O", 0.8655, 0.2521, 0.8507], ["Si", 0.8581, 0.3952, 0.8548], ["O", 0.9937, 0.984, 0.6236], ["Zn", 0.5218, 0.3729, 0.7468]]}, "definitions": "The barrier for holes is the channel's valence edge less the insulator's, and that for electrons is the insulator's conduction edge less the channel's. By our own rule, the glass's valence edge passes over one filled level for every 20 anions, which in oxides usually puts it 0.2 to 0.7 eV under the highest, and with nitrogen can put it further. Its conduction edge passes over up to as many empty levels that are spread over fewer than ten atoms.", "run_times": ["r²SCAN and HSE06 on the channel's crystal (4 atoms): 11 s on 16 vCPUs (Intel Xeon).", "melt, quench and vibrations of the glass with PET-MAD, 6 runs (125 atoms): 3,108 to 3,259 s each on 4 vCPUs (AMD EPYC).", "r²SCAN relaxation of the glass in the DFT code, 6 runs (125 atoms): 172 to 608 s each on 16 vCPUs (AMD EPYC, Intel Xeon).", "levels of the glass in the DFT code, once with HSE06 and twice with dielectric-dependent PBE0, 6 runs (125 atoms): 510 to 662 s each on 16 vCPUs (AMD EPYC, Intel Xeon).", "melt and quench of the insulator on the channel with PET-MAD, 10 runs (307 atoms): 1,429 to 1,799 s each on 16 vCPUs (AMD EPYC).", "r²SCAN relaxation of the stack in the DFT code, 10 runs (397 atoms): 340 to 1,220 s each on 16 vCPUs (Intel Xeon)."]}